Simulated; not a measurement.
{"formula": "Al4C3", "space_group": "R-3m", "property": "self-trapping of a carrier as a small polaron", "of": {"carrier": "electron"}, "method": {"name": "r²SCAN supercell at one k-point, searched from several distortions in PBEsol, with the carrier's self-interaction avoided by taking its energy from an orbital of the distorted, neutral cell and its forces from a run with a twentieth of it", "program": "VASP 6.6.1, with our DFT code for the permittivities", "known_error": "In 34 cases in oxides and halides, of which only three were free holes, it agreed with measurement on whether a carrier traps itself."}, "notes": ["A starting distortion around a single atom was calculated for Al, and for no other element.", "The remaining notes are on the crystal's structure and ground state.", "The gap in r²SCAN is typically 20 to 30% too narrow, by our tests."], "structure": {"cell": {"a": 3.337, "c": 24.948}, "sites": [["Al", "6c", 0, 0, 0.1301], ["Al", "6c", 0, 0, 0.2935], ["C", "3a", 0, 0, 0], ["C", "6c", 0, 0, 0.2168]], "relaxed_in": "r²SCAN", "starting_structure": "a measured one from the Crystallography Open Database"}, "values": {"trapping_energy_eV": 0.0}, "ground_state": {"method": "r²SCAN", "program": "our DFT code", "energy_above_hull_meV_per_atom": 0, "magnetic_order": "none"}, "notes_on_the_results": {"notes": ["The supercell has 63 atoms, and its images lie 9.8 Å apart. In that cell, at one k-point, VASP relaxed three starting distortions with PBEsol, in which none bound the electron, and then the likeliest of them with r²SCAN. In r²SCAN, at that k-point, the undistorted cell's lowest empty orbital is 53% on C and 47% on Al, counting only what lies within spheres about the atoms, which would miss much of it if it is s-like.", "No self-trapped electron was found. From the likeliest starting structure it spread through the cell in both functionals, even when the forces that it exerts on the atoms were artificially increased. So the trapping energy is given as 0. A large polaron, wider than the cell, isn't ruled out."]}, "run_times": {"this_property": ["Our DFT code, r²SCAN single point (7 atoms, 121 k-points): 3 s on 4 vCPUs (AMD EPYC).", "Our DFT code, r²SCAN DFPT Γ-point phonons, permittivity and Born charges with their ground state (7 atoms, 256 k-points, 256-point k-mesh for the field's response in a reduced basis): 94 s on 16 vCPUs (Intel Xeon)."]}}